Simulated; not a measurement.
{"property": "the formation energy and dipole of a step, from a vicinal face", "crystal": "bcc Mo", "terrace": "(211)", "step": "the step along [01-1] (that of faces tilted towards (111))", "vicinal_face": "(322)", "PBEsol_sizes_ang": {"terraces' width": 9.03, "step's period": 4.42, "step's height": 1.28}, "series": ["The step along [01-1] (that of faces tilted towards (111)) on Mo(211), by the terraces' width", "The step along [01-1] (that of faces tilted towards (111)) between (211) terraces, on the (322) faces of bcc crystals, by the crystal"], "method": "Plane-wave PAW DFT in VASP 6.6.1, in r²SCAN+rVV10, PBEsol, RPBE and LDA, with the dataset Mo_pv (made for PBE), a cutoff of 400 eV and 0.3 eV of first-order Methfessel–Paxton smearing, from which the energies are extrapolated to none. In rVV10, b is 11.95. PBEsol relaxed the atoms, keeping their symmetry, until no force passed 0.010 eV/Å, with rough real-space projectors and 21 k-points in the whole zone. Each method's energy is a single point on that structure, stretched to the method's own bulk lattice, on 96 k-points in PBEsol and as dense a mesh in the others. Each slab's energy includes a small correction for the truncation of its Ewald sum. The runs have no spin. There is no spin–orbit, zero-point or thermal term. No reconstruction was tried, though some real faces and edges have one.", "definitions": "A vicinal face is a regular staircase of terraces and steps, each one layer high. The step's energy is the face's energy less that of its terraces, for each period or length of step, so it includes the steps' interaction at this spacing. The terraces' part is read from a straight line through the energies of relaxed flat slabs of 6 to 20 layers, whose single points have 910 k-points, at as many Mo atoms for the area projected on the terrace. That fit, and the mean that gives the terrace's work function, weight the thicker slabs more. No rotation maps this terrace onto itself, so of two steps that descend opposite ways along its mirror line, only the sum of the energies is free of convention. Each one's own depends on our counting the terraces' area by perpendicular projection. The dipole is the fall in the work function from the flat terrace's, times the face's area for each period of step and the vacuum's permittivity, and is positive with its positive end outward. Each slab was cut from the bulk crystal with a centre of inversion, so that its two faces are alike, and no atom is held. Lengths are in Å, and atoms are listed from the outermost in. Neighbours are those within 3.25 Å as cut. An atom's move and the mean change in its distances to them are from the slab as cut. Its d centre is the mean energy of its filled d states, relative to the Fermi level.", "known_errors": "This method missed our check against 13 measured step energies, some of which are free energies at high temperature. r²SCAN+rVV10's median error was 17% (PBEsol 11%, LDA 14%, RPBE 41%), within our mark of 20%, but only 61% of clearly different pairs came in the right order, where we asked for 80%. Its eight values on Cu, Ag, Pt and Pb were all within 20%, and two on TiN(100) within 31%. On Nb(110) it was five times the measured value, whose surface probably held oxygen. Its dipoles were 28% under the measured one on Cu(111), and 76% under on Pt(111). In PBEsol tests, steps' energies on Cu(111), Cu(100), Ru(0001), Mo(110) and Ir(111) stayed within ±1.5% in slabs 16 to 24 Å thick. Al's were up to 17% higher at 18 Å than at 24 Å with a denser k-mesh and wider smearing, and their dipoles were up to 3.5 times as large, or of the other sign. From 24 to 36 Å, four of Al's then stayed within ±3%, though their dipoles still moved by 10 to 28%. One on Ir(110) varied by ±9% from 18 to 30 Å, one on Pb(100) by ±10% from 18 to 24 Å, and one on Pb(111) by ±13% from 18 to 36 Å. On wide terraces of Cu and Ag, a k-mesh 1.7 times as dense each way moved them by 1 to 3%. Relaxing in each method moved those on Cu, Ru, Mo and TiN(100) by at most 0.5%. None of 13 steps found a lower structure when shaken in a cell twice as long.", "step_energy_meV_per_period": {"r²SCAN+rVV10": 366, "PBEsol": 347, "RPBE": 312, "LDA": 355}, "step_energy_meV_per_ang": {"r²SCAN+rVV10": 82.1, "PBEsol": 78.4, "RPBE": 69.6, "LDA": 80.7}, "agreement": "The methods agree on its sign, and their range is 15% of their mean.", "changes_in_PBEsol's_energy_per_period_in_numerical_checks": {"a slab about 13 Å thick in place of 18": "+31 meV (9%)", "a k-mesh about 1.25 times as coarse each way": "+2 meV (1%)", "the two flat slabs of the nearest thicknesses in place of the line through all": "-15 meV (4%)"}, "trial_with_spin": "In r²SCAN+rVV10, on the relaxation's k-mesh and begun with 1 μB on each transition-metal atom, the thinner slab kept no moment over 0.05 μB.", "vicinal_face's_surface_energy_J_per_m2": {"r²SCAN+rVV10": 3.6, "PBEsol": 3.388, "RPBE": 2.841, "LDA": 3.49}, "vicinal_face's_work_function_eV": {"r²SCAN+rVV10": 4.07, "PBEsol": 4.06, "RPBE": 3.81, "LDA": 4.27}, "step_dipole_debye_per_period": {"r²SCAN+rVV10": 0.129, "PBEsol": 0.123, "RPBE": 0.117, "LDA": 0.12}, "change_in_PBEsol's_dipole_on_the_thinner_slab": "-0.046 debye (37%)", "in_PBEsol": {"missing_neighbours_per_period_beyond_the_terraces'": 1.33, "estimate_from_the_terrace's_energy_and_square_roots_of_neighbour_counts_meV_per_period": 461, "fall_in_the_step's_energy_by_relaxation_meV_per_period": 105, "slab": {"face": "(322)", "atoms": {"Mo": 47}, "thickness_in_the_terrace's_layers": 14.1, "cell_ang": [[4.424, 0.0, 0.0], [2.212, 9.12, 0.0], [0.0, 0.0, 29.4]], "upper_face's_atoms_that_lack_neighbours": ["Mo at 4.42 6.93 23.15; 7 neighbours; moved by +0.00 -0.05 -0.27; bonds -4.6%; d centre -2.12 eV", "Mo at 4.42 4.30 22.86; 8 neighbours; moved by +0.00 +0.01 -0.19; bonds -3.2%; d centre -2.26 eV", "Mo at 4.42 1.59 22.51; 8 neighbours; moved by +0.00 -0.02 -0.16; bonds -3.0%; d centre -2.19 eV", "Mo at 2.21 8.01 22.21; 10 neighbours; moved by +0.00 -0.04 -0.08; bonds -1.7%; d centre -2.54 eV", "Mo at 2.21 5.33 21.92; 12 neighbours; moved by +0.00 -0.04 +0.01; bonds -1.3%; d centre -2.67 eV", "Mo at 2.21 2.65 21.56; 12 neighbours; moved by +0.00 -0.03 +0.03; bonds -1.0%; d centre -2.60 eV", "Mo at 2.21 0.03 21.24; 13 neighbours; moved by +0.00 +0.03 +0.09; bonds -0.8%; d centre -2.67 eV"]}}, "terrace's_surface_energy_J_per_m2": {"r²SCAN+rVV10": 3.491, "PBEsol": 3.283, "RPBE": 2.747, "LDA": 3.381}, "terrace's_work_function_eV": {"r²SCAN+rVV10": 4.19, "PBEsol": 4.18, "RPBE": 3.92, "LDA": 4.39}, "bulk_lattices_ang": {"r²SCAN+rVV10": {"a": 3.149}, "PBEsol": {"a": 3.128}, "RPBE": {"a": 3.174}, "LDA": {"a": 3.113}}, "doubts": ["Some of these results are doubtful; see the notes after them."], "notes_on_the_results": {"doubts": ["The thinner slab moves PBEsol's dipole of 0.123 debye by 0.046, so the dipoles are only rough."]}, "run_times": ["r²SCAN+rVV10 fit of a bulk lattice, in VASP (1 atoms): 108 s on 16 vCPUs (AMD EPYC).", "PBEsol fit of a bulk lattice, in VASP (1 atoms): 34 s on 16 vCPUs (AMD EPYC).", "RPBE fit of a bulk lattice, in VASP (1 atoms): 27 s on 16 vCPUs (Intel Xeon).", "LDA fit of a bulk lattice, in VASP (1 atoms): 26 s on 16 vCPUs (Intel Xeon).", "PBEsol relaxation of a slab, in VASP, 2 runs (34 to 47 atoms): 611 to 662 s each on 32 vCPUs (AMD EPYC, Intel Xeon).", "r²SCAN+rVV10 single point of a slab, in VASP, 2 runs (34 to 47 atoms): 685 to 2,658 s each on 32 vCPUs (AMD EPYC).", "PBEsol relaxation of a slab, in VASP, 15 runs (6 to 20 atoms): 292 to 5,462 s each on 16 vCPUs (AMD EPYC, Intel Xeon).", "r²SCAN+rVV10 single point of a slab, in VASP, 15 runs (6 to 20 atoms): 700 to 6,709 s each on 16 vCPUs (AMD EPYC).", "PBEsol single point of a slab, in VASP, 3 runs (34 to 47 atoms): 733 to 1,989 s each on 32 vCPUs (AMD EPYC).", "PBEsol single point of a slab, in VASP, 18 runs (6 to 20 atoms): 242 to 5,190 s each on 16 vCPUs (AMD EPYC).", "RPBE single point of a slab, in VASP (47 atoms): 1,875 s on 32 vCPUs (AMD EPYC).", "RPBE single point of a slab, in VASP, 16 runs (6 to 20 atoms): 222 to 4,113 s each on 16 vCPUs (AMD EPYC).", "LDA single point of a slab, in VASP (47 atoms): 1,314 s on 32 vCPUs (Intel Xeon).", "LDA single point of a slab, in VASP, 18 runs (6 to 20 atoms): 207 to 3,438 s each on 16 vCPUs (AMD EPYC, Intel Xeon)."]}